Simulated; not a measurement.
{"formula": "K2LiIn3I6", "space_group": "C2/m", "property": "Bader charges", "method": {"name": "r²SCAN+rVV10, with Bader's analysis of the density", "program": "our DFT code", "known_error": "In our tests on over 100 crystals, our DFT code's and VASP's mean charges of an element differed by 0.01 e in the median, and by about 0.3 e at most, in perchlorates, where our DFT code's match a calculation with all the electrons."}, "notes": ["A Bader charge is not an oxidation state: in a salt it's usually smaller, and in an alloy it also counts how the atoms share the space.", "Our own script averages the atoms' charges, and gives any maximum of the density on a bond between two like atoms of a non-metal or metalloid to those atoms.", "The values leave out spin–orbit coupling.", "The remaining notes are on the crystal's structure and ground state.", "The gap of a halide in r²SCAN+rVV10 is typically 25 to 35% too narrow, by our tests."], "values": {"mean_charges_e": {"K": 0.82, "Li": 0.92, "In": 0.63, "I": -0.74}, "mean_basin_volumes_Å3": {"K": 22.3, "Li": 4.6, "In": 33.4, "I": 53.7}}, "structure": {"cell": {"a": 8.395, "b": 14.181, "c": 8.372, "beta": 108.92}, "sites": [["K", "4g", 0, 0.3377, 0], ["Li", "2a", 0, 0, 0], ["In", "2d", 0, 0.5, 0.5], ["In", "4h", 0, 0.1761, 0.5], ["I", "4i", 0.2239, 0, 0.7423], ["I", "8j", 0.2213, 0.1495, 0.2235]], "relaxed_in": "r²SCAN+rVV10", "starting_structure": "a calculated one from the Alexandria database"}, "ground_state": {"method": "r²SCAN+rVV10", "program": "our DFT code", "energy_above_hull_meV_per_atom": 57, "magnetic_order": "none"}, "run_times": {"this_property": ["Our DFT code, r²SCAN+rVV10 single point with Bader charges (12 atoms, 84 k-points): 27 s on 16 vCPUs (Intel Xeon)."]}}